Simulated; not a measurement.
{"formula": "Y5As4S", "space_group": "Immm", "property": "Bader charges", "method": {"name": "r²SCAN, with Bader's analysis of the density", "program": "our DFT code", "known_error": "In our tests on over 100 crystals, our DFT code's and VASP's mean charges of an element differed by 0.01 e in the median, and by about 0.3 e at most, in perchlorates, where our DFT code's match a calculation with all the electrons."}, "notes": ["A Bader charge is not an oxidation state: in a salt it's usually smaller, and in an alloy it also counts how the atoms share the space.", "Our own script averages the atoms' charges, and gives any maximum of the density on a bond between two like atoms of a non-metal or metalloid to those atoms.", "Electrons between the atoms, as in an electride, count as an atom's unless the density has a maximum there."], "structure": {"cell": {"a": 4.084, "b": 5.764, "c": 20.393}, "sites": [["Y", "2a", 0, 0, 0], ["Y", "4i", 0, 0, 0.2002], ["Y", "4i", 0, 0, 0.3992], ["As", "4j", 0.5, 0, 0.0986], ["As", "4j", 0.5, 0, 0.3015], ["S", "2d", 0.5, 0, 0.5]], "relaxed_in": "r²SCAN", "starting_structure": "a calculated one from the Alexandria database"}, "values": {"mean_charges_e": {"Y": 1.82, "As": -1.88, "S": -1.55}, "mean_basin_volumes_Å3": {"Y": 15.5, "As": 33.2, "S": 29.4}}, "ground_state": {"method": "r²SCAN", "program": "our DFT code", "energy_above_hull_meV_per_atom": 5, "magnetic_order": "none"}, "notes_on_the_results": {"notes": ["The remaining notes are on the crystal's structure and ground state.", "The crystal lies 5 meV per atom above another structure of this formula, one built by analogy with a form of Y₅P₄S, in space group I4/m."]}, "run_times": {"this_property": ["Our DFT code, r²SCAN single point with Bader charges (10 atoms, 392 k-points): 27 s on 4 vCPUs (AMD EPYC)."]}}